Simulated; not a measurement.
{"formula": "CoZrF6", "space_group": "R-3", "property": "magnetocrystalline anisotropy and orbital moments", "method": {"name": "r²SCAN with spin–orbit coupling, by second variation with a local stand-in for r²SCAN's exchange–correlation kernel in the spins' response", "program": "dft", "known_error": "On insulators with first-row d³ or high-spin d⁵ ions in our tests, it missed the measured anisotropy by up to 0.35 meV per magnetic atom."}, "notes": ["These values belong to the calculated collinear order, which may well not be the real one, and another order would have others.", "The finest k-mesh has 1,568 points, with 137 empty bands and a smearing of 0.1 eV.", "The remaining notes are on the crystal's structure and ground state.", "In our tests on five chlorides and bromides, the gap in r²SCAN with a U was up to 1.5 eV too narrow. We have tested no fluoride, whose gap may be several eV too narrow.", "r²SCAN+U can choose the wrong magnetic order, or give one to a crystal that really has none."], "caution": "Some of these results are doubtful; see the notes after them.", "values": {"anisotropy_constant_MJ_per_m3": null}, "structure": {"cell": {"a": 5.481, "c": 13.911}, "sites": [["Co", "3a", 0, 0, 0], ["Zr", "3b", 0, 0, 0.5], ["F", "18f", -0.0028, 0.4074, 0.7498]], "relaxed_in": "r²SCAN+U (U = 2.3 eV on Co)", "starting_structure": "a measured one from the Crystallography Open Database"}, "ground_state": {"method": "r²SCAN+U", "program": "dft", "energy_above_hull_meV_per_atom": 21, "magnetic_order": "antiferromagnetic"}, "notes_on_the_results": {"notes": ["None of the figures below is given as a value, since r²SCAN loses the gap that the crystal has in its ground state.", "Spin–orbit coupling is added to the collinear state by second variation. In r²SCAN the spin moments within atomic spheres are Co ±2.64, F ±0.03 μB. This calculation leaves out the U, so its moments and gap differ from the ground state's.", "The easy axis comes out as c. Spins at right angles to it, along a, cost 10.75 meV per magnetic atom more, so K = 14.28 MJ/m³, to within about 15.10 from the k-points and their smearing.", "Orbital moments within atomic spheres, in second variation, with the spins along c and then along a, and positive where parallel to the atom's spin: Co 0.653 and 0.105 μB.", "In the calculated order, spins are parallel out to 5.48 Å, and opposed in all of the Co–Co pairs at 5.61 Å and in all at 7.85 Å. The real crystal's pattern can be another."]}, "run_times": {"this_property": ["r²SCAN single point with force-theorem magnetic anisotropy (16 atoms, 49 k-points, spin-polarised): 22 s on 4 vCPUs (AMD EPYC).", "r²SCAN single point with force-theorem magnetic anisotropy, 2 runs (16 atoms, 196 k-points, spin-polarised): 29 s and 3.6 min (1,568-point k-mesh for the non-self-consistent bands) on 16 vCPUs (Intel Xeon).", "pymatgen, Ewald sums of magnetic dipoles: 2 s on 4 vCPUs (AMD EPYC).", "Together these used 67 vCPU-minutes."]}}